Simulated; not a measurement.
{"formula": "KCaCrBr6", "space_group": "P-31c", "property": "relaxed structure and formation energy", "method": {"name": "r²SCAN+U+rVV10 (U = 1 eV on Cr)", "program": "dft", "known_error": "On oxides and halides with a U in our tests, it missed measured formation enthalpies by 0.03 eV per atom and volumes by 2% on average. Its competing phases and elements may have used any of our builds. Put on one zero, their energies agreed within 0.13 meV per atom in nine of ten, but about one magnetic run in fifty ended in another state."}, "notes": ["A learned potential took the relaxation's first steps, and DFT finished it. No distortion of lower symmetry was looked for, except any that an order of spins or orbitals brings, so the crystal may be unstable against one.", "The hull is built from a list of measured and predicted phases of these elements, in the same method. Most of those were relaxed by a learned potential and then loosely by DFT, which in a few left the potential's cell as it was.", "The energies of the metals with a U, and of O₂, F₂ and Cl₂, each have a shift that is fitted to measured formation enthalpies.", "The formation energy is relative to bcc K, fcc Ca, Cr's fitted energy and solid Br₂.", "Our list of phases has no other structure of this formula, so none was compared.", "In our tests on five chlorides and bromides, the gap in r²SCAN with a U was up to 1.5 eV too narrow.", "r²SCAN+U+rVV10 can choose the wrong magnetic order, or give one to a crystal that really has none."], "caution": "Some of these results are doubtful; see the notes after them.", "structure": {"cell": {"a": 7.069, "c": 13.446}, "sites": [["K", "2b", 0, 0, 0], ["Ca", "2c", "1/3", "2/3", 0.25], ["Cr", "2d", "2/3", "1/3", 0.25], ["Br", "12i", 0.0368, 0.3859, 0.6388]], "relaxed_in": "r²SCAN+U+rVV10 (U = 1 eV on Cr)", "before_relaxation": {"source": "a calculated one from the Alexandria database", "space_group": "P-31c", "cell": {"a": 7.145, "c": 14.26}, "sites": [["K", "2b", 0, 0, 0], ["Ca", "2c", "1/3", "2/3", 0.25], ["Cr", "2d", "2/3", "1/3", 0.25], ["Br", "12i", 0.0384, 0.3874, 0.6448]]}}, "values": {"formation_energy_eV_per_atom": -1.622, "energy_above_hull_meV_per_atom": 46, "band_gap_eV": 2.38, "gap_is_direct": true, "least_direct_gap_eV": 2.38, "density_g_per_cm3": 3.48, "volume_Å3_per_atom": 32.33, "magnetic_order": "ferromagnetic", "kind_of_order_is_decided_in_this_method": false, "net_moment_μB_per_formula_unit": 3.0, "dimensions_of_bonding": 3, "is_polar": false, "nearest_neighbours_Å": {"Cr–Br": 2.53, "Ca–Br": 2.87, "K–Br": 3.21}, "neighbours": {"K": "6 Br at 3.21 Å [KBr₆ octahedron]", "Ca": "6 Br at 2.87 Å [CaBr₆ octahedron, angles 76 to 95°]", "Cr": "6 Br at 2.53 Å [CrBr₆ octahedron, angles 88 to 94°]", "Br": "1 Cr at 2.53 Å, 1 Ca at 2.87 Å and 1 K at 3.21 Å"}, "lowest_mixture_of_other_formulas": [{"formula": "KCaBr3", "space_group": "Cmcm", "share_of_atoms": 0.556, "formation_energy_eV_per_atom": -2.205, "structure_is_from": "the Materials Project"}, {"formula": "CrBr3", "space_group": "R-3", "share_of_atoms": 0.444, "formation_energy_eV_per_atom": -0.996, "structure_is_from": "the Materials Project"}], "energy_above_that_mixture_meV_per_atom": 46}, "notes_on_the_results": {"notes": ["Through its 6 Br, Ca shares edges with 3 Cr. Through its 6 Br, Cr shares edges with 3 Ca. That count leaves out K.", "The magnetic order is undecided, since the lowest states are too close to rank with confidence. The spins lie 7.1 Å or more apart and hardly couple, so they would be paramagnetic at all but the lowest temperatures.", "Occupations of the d shells' natural orbitals, out of 1 for each spin, with U = 1 eV on Cr: Cr, majority 0.99 × 3, 0.42 × 2 and minority 0.25 × 2, 0.07 × 3.", "The band gap is direct, at M. Both edges of the gap belong to the majority spin. The valence bands are as high at a point near k = (0.67, −0.33, 0.33), to within 0.01 eV. Here k is in the reciprocal axes of the conventional cell."]}, "run_times": {"relaxation_and_ground_state": ["The learned potential PET-OMat, first guess at the structure, which DFT may not use (18 atoms): 8 s on 4 vCPUs (Intel Xeon).", "r²SCAN+U+rVV10 single point, 10 runs (spin-polarised): from 8 s (18 atoms, 32 k-points) to 41 s (36 atoms, 48 k-points) on 16 vCPUs (Intel Xeon), summing to 3.0 min.", "r²SCAN+U+rVV10 single point (18 atoms, 32 k-points, light settings): 47 s on 4 vCPUs (Intel Xeon).", "r²SCAN+U+rVV10 relaxation (18 atoms, 32 k-points, spin-polarised, 6 steps): 15 s on 16 vCPUs (Intel Xeon).", "r²SCAN+U+rVV10 single point with band energies, 2 runs (18 atoms, 96 k-points, spin-polarised): 27 s (bands at 14 k-points) and 48 s (bands at 29 k-points) on 16 vCPUs (Intel Xeon).", "Together these used 76 vCPU-minutes."]}}